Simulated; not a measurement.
{"formula": "TlPuO2(CO3)", "space_group": "P6_3/mmc", "property": "relaxed structure and formation energy", "method": {"name": "r²SCAN", "program": "dft", "known_error": "On compounds of Pa to Cm in our tests, with or without rVV10, it missed over 50 measured formation enthalpies by 0.07 to 0.08 eV per atom and 147 volumes by 2.2% on average."}, "notes": ["A learned potential took the relaxation's first steps, and DFT finished it. No distortion of lower symmetry was looked for, except any that an order of spins or orbitals brings, so the crystal may be unstable against one.", "The values with spin–orbit coupling rest on a further run, with no atom moved and the spins started along c. All the others leave it out. With Pa to Cm we haven't tested the coupling's effect on the formation energy against measurement, and it can differ much between functionals and between programs.", "The hull is built from a list of measured and predicted phases of these elements, in the same method. Most of those were relaxed by a learned potential and then loosely by DFT, which in a few left the potential's cell as it was.", "In our tests the cohesive energies of Th to Cm missed by up to 1 eV per atom.", "Without spin–orbit coupling, which lowers free atoms of Tl, Pb, Bi and Po, the cohesive energy is too high.", "The density takes Pu's mass number as 244.", "A label such as O1 counts that element's sites, in the structure's order.", "Our list of phases has no other structure of this formula, so none was compared.", "A partly filled 5f shell has several states in r²SCAN, and a calculation can end in one that is up to 0.1 eV per atom above the lowest, with another gap and another ranking of the magnetic orders.", "The moments on plutonium are the spins alone, without the orbital moment, which opposes the spin and is usually as large or larger. The real moments on plutonium, and their order, may be quite different, or they may vanish.", "Plutonium has no stable isotope, so this crystal is radioactive.", "Its gap is called direct or indirect in the zone of the magnetic cell, which is twice as large as the crystal's primitive cell and folds its bands. r²SCAN puts the filled 5f levels of plutonium too high and the empty ones too low, so the real gap may be much wider than r²SCAN's, as it was by 1.5 to 2 eV in our tests of three dioxides.", "With spin–orbit coupling a gap in r²SCAN is usually too narrow, so it needn't be nearer the real one than the gap without.", "r²SCAN can choose the wrong magnetic order, or give one to a crystal that really has none."], "values": {"formation_energy_eV_per_atom": -2.167, "energy_above_hull_meV_per_atom": 0, "cohesive_energy_eV_per_atom": 5.56, "band_gap_eV": 2.1, "gap_is_direct": false, "least_direct_gap_eV": 2.15, "density_g_per_cm3": 7.48, "volume_Å3_per_atom": 15.0, "magnetic_order": "antiferromagnetic", "kind_of_order_is_decided_in_this_method": true, "net_moment_μB_per_formula_unit": 0.0, "formation_energy_with_spin_orbit_eV_per_atom": -2.154, "band_gap_with_spin_orbit_eV": 1.69, "dimensions_of_bonding": 3, "is_polar": false, "nearest_neighbours_Å": {"C–O": 1.28, "Pu–O": 1.8, "Tl–O": 3.07}, "neighbours": {"Tl": "12 O (6 at 3.07 and 6 at 3.14 Å) [TlO₁₂ icosahedron]", "Pu": "8 O (2 at 1.80 and 6 at 2.56 Å, the nearest two 180° apart) [distorted PuO₈ hexagonal bipyramid]", "C": "3 O at 1.28 Å", "O1": "1 Pu at 1.80 Å and 3 Tl at 3.07 Å", "O2": "1 C at 1.28 Å, 2 Pu at 2.56 Å and 2 Tl at 3.14 Å"}, "shortest_distances_of_other_pairs_Å": {"Tl–Pu": 3.97}, "lowest_mixture_of_other_formulas": [{"formula": "Tl4PuO2(CO3)3", "space_group": "C2/c", "share_of_atoms": 0.594, "formation_energy_eV_per_atom": -1.619, "structure_is_by_analogy": true}, {"formula": "PuO2(CO3)", "space_group": "Imm2", "share_of_atoms": 0.219, "formation_energy_eV_per_atom": -2.214, "structure_is_by_analogy": true}, {"formula": "PuO2", "space_group": "Fm-3m", "share_of_atoms": 0.188, "formation_energy_eV_per_atom": -3.581, "structure_is_from": "the Materials Project"}], "energy_above_that_mixture_meV_per_atom": -50}, "structure": {"cell": {"a": 5.104, "c": 10.638}, "sites": [["Tl", "2a", 0, 0, 0], ["Pu", "2c", "1/3", "2/3", 0.25], ["C", "2d", "1/3", "2/3", 0.75], ["O", "4f", "1/3", "2/3", 0.0805], ["O", "6h", 0.8119, 0.6238, 0.25]], "relaxed_in": "r²SCAN", "before_relaxation": {"source": "a calculated one, made by putting other elements into a structure from the Materials Project or the Crystallography Open Database and relaxing it with the learned potential PET-OMat", "space_group": "P6_3/mmc", "cell": {"a": 5.151, "c": 11.018}, "sites": [["Tl", "2a", 0, 0, 0], ["Pu", "2c", "1/3", "2/3", 0.25], ["C", "2d", "1/3", "2/3", 0.75], ["O", "4f", "1/3", "2/3", 0.0827], ["O", "6h", 0.8119, 0.6238, 0.25]]}}, "notes_on_the_results": {"notes": ["The lowest orders that were compared lie within 1 meV per magnetic atom of each other, so in this method the crystal would order only below about 10 K, if at all, unless other pairs of spins couple more strongly.", "Through its 12 O, Tl shares faces with 2 Tl and 6 Pu, edges with 6 Tl, and corners with 6 C. Through its 8 O, Pu shares faces with 6 Tl, edges with 3 C, and corners with 6 Pu. Through its 3 O, C shares edges with 3 Pu, and corners with 6 Tl.", "The formation energy is relative to hcp Tl, distorted δ-Pu (not its usual form, antiferromagnetic in r²SCAN, unlike the real metal), graphite and O₂ molecules.", "The relaxed crystal is itself among the listed phases, one built by analogy with a form of KPuCO₅."]}, "run_times": {"relaxation_and_ground_state": ["r²SCAN single point, 7 runs (16 atoms): from 13 s (75 k-points, light settings) to 24 s (75 k-points, spin-polarised, light settings) on 4 vCPUs, summing to 2.4 min.", "r²SCAN single point, 10 runs (spin-polarised): from 8 s (32 atoms, 50 k-points, light settings) to 39 s (32 atoms, 72 k-points, light settings) on 16 vCPUs, summing to 4.0 min.", "r²SCAN relaxation, 3 runs (spin-polarised): from 29 s (16 atoms, 50 k-points, 10 steps) to 98 s (32 atoms, 128 k-points, 2 steps) on 16 vCPUs, summing to 2.6 min.", "r²SCAN single point with band energies, 3 runs (32 atoms, spin-polarised): from 23 s (128 k-points, bands at 8 k-points) to 38 s (128 k-points, bands at 58 k-points) on 16 vCPUs, summing to 92 s.", "r²SCAN+SOC single point with band energies, 2 runs (32 atoms, 16 k-points): 9.3 min (bands at 12 k-points) and 21 min (with a search for the band edges over many further k-points) on 16 vCPUs (Intel Xeon).", "Together these used 10 vCPU-hours."]}}